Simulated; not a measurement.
{"formula": "Rb3K(SeO3)2", "space_group": "P-3m1", "property": "Bader charges", "method": {"name": "r²SCAN, with Bader's analysis of the density", "program": "our DFT code", "known_error": "In our tests on over 100 crystals, our DFT code's and VASP's mean charges of an element differed by 0.01 e in the median, and by about 0.3 e at most, in perchlorates, where our DFT code's match a calculation with all the electrons."}, "notes": ["A Bader charge is not an oxidation state: in a salt it's usually smaller, and in an alloy it also counts how the atoms share the space.", "Our own script averages the atoms' charges, and gives any maximum of the density on a bond between two like atoms of a non-metal or metalloid to those atoms.", "The remaining notes are on the crystal's structure and ground state.", "The gap in r²SCAN is typically 20 to 30% too narrow, by our tests."], "values": {"mean_charges_e": {"Rb": 0.87, "K": 0.87, "Se": 1.92, "O": -1.22}, "mean_basin_volumes_Å3": {"Rb": 27.2, "K": 18.1, "Se": 20.8, "O": 18.1}}, "structure": {"cell": {"a": 6.249, "c": 7.385}, "sites": [["Rb", "1a", 0, 0, 0], ["Rb", "2d", "1/3", "2/3", 0.3508], ["K", "1b", 0, 0, 0.5], ["Se", "2d", "1/3", "2/3", 0.8201], ["O", "6i", 0.1918, 0.8082, 0.7222]], "relaxed_in": "r²SCAN", "starting_structure": "a calculated one from the Open Quantum Materials Database"}, "ground_state": {"method": "r²SCAN", "program": "our DFT code", "energy_above_hull_meV_per_atom": 0, "magnetic_order": "none"}, "run_times": {"this_property": ["Our DFT code, r²SCAN single point with Bader charges (12 atoms, 144 k-points): 21 s on 4 vCPUs (Intel Xeon)."]}}